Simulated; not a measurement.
{"property": "formation energy and charge levels of a defect in a 2D semiconductor or insulator", "host": "monolayer WS₂ (2H)", "formula": "WS2", "defect": "Se on a site of S beside a vacancy on a site of S across the layer", "symbol": "Se_S–v_S(across)", "series": ["Atoms on a site of S, beside a vacancy on a site of S across the layer, in monolayer WS₂, with what is put in changing", "Monolayers with Se on the site of an anion beside a vacancy on the site of an anion across the layer, with the host changing"], "method": "Plane-wave PAW DFT in our DFT code, on a free-standing monolayer that repeats only in its plane, with no symmetry and no vibrations. r²SCAN+rVV10 made 63 rough relaxations in a cell of 48 sites at one k-point, from different sites, remade bonds, random moves and net spins, and from the lowest neutral shapes among 120 relaxations in the learned potential PET-MAD and in another. r²SCAN+rVV10 relaxed the lowest few at each charge in the main cell of 108 sites at Γ, and HSE06, which has no dispersion here, relaxed the lowest few of those, and each charge's shape at the next. r²SCAN+rVV10 also tried HSE06's lowest. rev-vdW-DF2 relaxed only r²SCAN+rVV10's lowest, or failing that HSE06's. Each of these three functionals has its own lattice, which is held. Forces were brought under 0.025 eV/Å. The charges from −2 to +2 were tried. The screened hybrid is a single point on HSE06's structure. It is r²SCAN with a share of exact exchange that follows the sheet's calculated screening, from 7% at short range to 100% at long range. Spin–orbit coupling is only in the values that name it, which are single points with any moment along the normal. Each listed charge's lowest state in the main cell was tested by our DFT code's search for lower electronic states. A charged cell is corrected to a lone defect by our own form of the dielectric-slab correction (after Komsa and others, Phys. Rev. X 4, 031044), with r²SCAN+rVV10's static polarisabilities and the far atoms' potentials.", "lab_check_and_known_error": "This kind missed its lab check for levels, sites and ionisation energies, and passed it for the type of doping. The levels were measured by tunnelling in Mo and W dichalcogenides on substrates, while these sheets are free, and are themselves uncertain by 0.1 to 0.35 eV. With spin–orbit shifts added, HSE06's one-electron levels missed 21 measured depths by 0.30 eV on average (14% of the gap, against a mark of 10%), mostly by being shallower, and ordered 87% of clearly different pairs rightly. Its charge transition levels missed 12 by 0.29 eV (15%), the screened hybrid's by 0.27 (14%), and both ordered only 55% rightly. HSE06 had the measured type of doping in 24 of 26 cases, and the site, shape or spin in 10 of 14, some of them measured on thicker crystals, and two hosts' ionisation energies missed by 3% on average. Before doubtful measurements were set aside those were 25 of 29, 10 of 15 and, for three hosts, 6%. No formation energy was checked against a measurement. In r²SCAN+rVV10, and mostly in Mo and W dichalcogenides, a cell about twice as large moved formation energies and levels by 0.02 eV on average (under 1% of the mean energy or gap), though a shallow carrier's can move by 0.2. In that functional VASP repeated 49 formation energies to 0.02 eV on average (0.7% of their mean size), and 99 levels to under 0.01 eV (0.3% of the gap). In 59 cases from across this kind, a search with three times the starts found an HSE06 state that was over 0.1 eV lower (4% of a typical gap) at 10 of 195 charges, by up to 0.85 eV, though at none in a Mo or W dichalcogenide.", "definitions": "A defect counts as named while its guests stay near their sites and no other atom leaves its own by most of a bond. Other defects of the same atoms, such as swaps, weren't searched in full. Charge transition levels are thermodynamic, between the lowest shapes and spins found at each charge, and include the weakly screened energy of charging a sheet in vacuum. Of the band gaps, only the screened hybrid's and G₀W₀'s have that energy too, so a level just beyond another method's edge (a negative depth) can be inside a free sheet's gap. The screened hybrid's depths can be a few tenths of an eV too large, as its gap is mostly wider than G₀W₀'s and lacks spin–orbit coupling. A substrate or a dielectric would narrow the gap, and make donors and acceptors shallower. A carrier spreads over the cell if its mean weight on the outer half of the atoms is over 60% of that on all. A charge that is only such a carrier isn't counted, and a method that doesn't hold a charge has no value for its levels. A defect that is positive at mid-gap acts as a donor, and one that is negative as an acceptor, while a neutral one may still be a deep trap. There two charges are given where a level lies within 0.1 eV, and a neutral defect's spread carrier counts as given up. The screening length is 2π times the in-plane polarisability. One-electron levels are Kohn–Sham eigenvalues above that method's valence band, aligned by the far atoms with no charge correction. They're among the ten bands on either side of the last filled one, less those that spread over the cell. Without spin or spin–orbit coupling each holds two electrons. HSE06's solid reservoirs have r²SCAN+rVV10's cells, which are scaled to its own minimum unless they hold layers, chains or molecules. In a limit that is rich in one of the host's elements, the monolayer sets the other's, and no further compound is considered. A method in which the monolayer is unstable against its elements has no such limits. Heights count from the bent sheet, and nearest atoms are in Å from the defect's middle, with z along the normal. Moments are Hirshfeld's. A small v is a vacancy.", "notes": ["At the charge +2, r²SCAN+rVV10 didn't hold a further hole at the defect.", "At the charge +1, r²SCAN+rVV10 didn't hold a further hole at the defect.", "In r²SCAN+rVV10 the level to the charge -2 lies well inside the conduction band, and isn't listed."], "host_values": {"lattice_constants_Å": {"HSE06": [3.159], "r²SCAN+rVV10": [3.17], "rev-vdW-DF2": [3.173]}, "bonds_in_HSE06_Å": {"W–S": [2.4]}, "band_gap_eV": {"HSE06": 2.36, "screened hybrid": 2.93, "r²SCAN+rVV10": 1.97, "rev-vdW-DF2": 1.86, "r²SCAN+rVV10 with spin–orbit coupling": 1.71, "G₀W₀ from r²SCAN, on HSE06's structure": 2.7}, "valence_band_from_the_vacuum_eV": {"HSE06": -6.11, "screened hybrid": -6.43, "r²SCAN+rVV10": -5.95, "rev-vdW-DF2": -5.93, "r²SCAN+rVV10 with spin–orbit coupling": -5.72}, "static_screening_length_in_r²SCAN+rVV10_Å": 37.7, "formation_energy_eV_per_formula_unit": {"HSE06": -2.74, "r²SCAN+rVV10": -2.55, "rev-vdW-DF2": -2.49}}, "formation_energy_when_neutral_eV": {"from solid Se (P3_121) and α-S": {"HSE06": 3.52, "r²SCAN+rVV10": 3.62, "rev-vdW-DF2": 3.5}, "on the two limits": "They are lower bounds, since a guest's own compounds with the host's elements may form first, which can raise them by several eV.", "W-rich, with Se from solid Se (P3_121)": {"HSE06": 0.78, "r²SCAN+rVV10": 1.07, "rev-vdW-DF2": 1.01}, "S-rich, with Se from solid Se (P3_121)": {"HSE06": 3.52, "r²SCAN+rVV10": 3.62, "rev-vdW-DF2": 3.5}}, "energy_to_part_it_into_its_two_neutral_defects_eV": {"HSE06": -0.06, "r²SCAN+rVV10": -0.06, "rev-vdW-DF2": -0.05}, "charge_with_the_Fermi_level_at_mid_gap": {"HSE06": "0", "screened hybrid": "0", "r²SCAN+rVV10": "0", "rev-vdW-DF2": "0"}, "charges_stable_within_the_gap": {"HSE06": [0, -1], "screened hybrid": [0, -1]}, "charge_transition_levels": [{"transition": "(0/-1)", "from_the_vacuum_eV": {"HSE06": -4.1, "screened hybrid": -4.14, "r²SCAN+rVV10": -4.14, "rev-vdW-DF2": -4.16, "r²SCAN+rVV10 with spin–orbit coupling": -4.14}, "above_the_valence_band_eV": {"HSE06": 2.01, "screened hybrid": 2.29, "r²SCAN+rVV10": 1.81, "rev-vdW-DF2": 1.77, "r²SCAN+rVV10 with spin–orbit coupling": 1.58}, "below_the_conduction_band_eV": {"HSE06": 0.35, "screened hybrid": 0.64, "r²SCAN+rVV10": 0.16, "rev-vdW-DF2": 0.1, "r²SCAN+rVV10 with spin–orbit coupling": 0.13}}], "agreement_of_the_methods": "HSE06, r²SCAN+rVV10 and rev-vdW-DF2 agree on the sign of the formation energy from the elements, and span 0.12 eV, or 3% of the largest. HSE06, screened hybrid, r²SCAN+rVV10 and rev-vdW-DF2 agree on its charge at mid-gap. From the vacuum, the 4 functionals' (0/-1) levels span 0.06 eV, or 3% of HSE06's gap.", "states": [{"charge": 0, "method": "HSE06", "net_spin_μB": 0, "structure": "One Se lies 0.29 Å outwards from a site of S, with 3 W at 2.50 Å. A site of S is empty, and around it W–W is 3.04 Å, against 3.16 Å in the perfect sheet. The two sites are 3.12 Å apart, one above the other.", "Bader_charges_e": ["Se -0.52"], "one_electron_levels_in_the_gap_eV": {"HSE06": ["1.96 (×2): empty, 68% on W, 31% on S"], "r²SCAN+rVV10 with spin–orbit coupling": ["1.22 (×2): empty", "1.42 (×2): empty"]}, "nearest_atoms": ["Se 0.00 0.00 1.93", "W 0.00 -1.76 0.15", "W -1.52 0.88 0.15", "W 1.52 0.88 0.15", "S -1.53 2.64 -1.47", "S 1.53 -2.64 -1.47", "S 3.05 0.00 -1.47", "S 1.53 2.64 -1.47", "S -3.05 0.00 -1.47", "S -1.53 -2.64 -1.47", "S 1.60 2.73 1.64", "S -1.61 2.73 1.64", "S 1.57 -2.76 1.64", "S 3.17 0.02 1.64", "S -3.17 0.02 1.64", "S -1.57 -2.76 1.64"]}, {"charge": -1, "method": "HSE06", "net_spin_μB": 1, "structure": "One Se lies 0.29 Å outwards from a site of S, with 3 W at 2.50 Å. A site of S is empty, and around it W–W is 3.00, 3.03 and 3.17 Å, against 3.16 Å in the perfect sheet. The two sites are 3.12 Å apart, one above the other.", "largest_moments_μB": ["W 0.45", "W 0.40", "W -0.06", "W -0.05"], "Bader_charges_e": ["Se -0.58"], "one_electron_levels_in_the_gap_eV": {"HSE06": ["1.29: up, filled, 69% on W, 30% on S", "2.32: up, empty, 74% on W, 26% on S", "0.18: down, filled, 67% on W, 32% on S"], "r²SCAN+rVV10 with spin–orbit coupling": ["1.12: filled", "1.62: empty", "1.67: empty"]}, "charge_correction_eV": 0.78, "nearest_atoms": ["Se 0.00 0.01 1.94", "W 0.01 -1.72 0.13", "W 1.58 0.83 0.18", "W -1.59 0.85 0.19", "S -1.53 -2.63 -1.47", "S 1.54 2.61 -1.45", "S 1.54 -2.63 -1.47", "S -1.54 2.61 -1.45", "S 3.08 -0.02 -1.47", "S -3.08 -0.01 -1.46", "S -1.56 -2.75 1.63", "S 1.56 -2.75 1.63", "S 1.60 2.74 1.65", "S -1.60 2.75 1.66", "S 3.21 0.00 1.67", "S -3.21 -0.01 1.68"]}], "run_times": ["r²SCAN+rVV10 single point in our DFT code (48 atoms): 13 s on 4 vCPUs (AMD EPYC).", "r²SCAN+rVV10 rough relaxations of the search, up to eight in turn, in our DFT code, 16 runs (47 atoms): 20 to 882 s each on 4 vCPUs (AMD EPYC 9755).", "relaxations with a learned potential, and not DFT (47 atoms): 2 s on one shared H100.", "relaxations with the learned potential PET-MAD, and not DFT (47 atoms): 93 s on 16 vCPUs (AMD EPYC).", "r²SCAN+rVV10 single point in our DFT code, 4 runs (107 to 108 atoms): 21 to 106 s each on 16 vCPUs (AMD EPYC, Intel Xeon 6975P-C).", "r²SCAN+rVV10 relaxation in our DFT code, 6 runs (107 atoms): 61 to 178 s each on 16 vCPUs (AMD EPYC 9755, Intel Xeon 6975P-C).", "HSE06 single point in our DFT code (108 atoms): 15 s on one H200.", "HSE06 relaxation in our DFT code, 2 runs (107 atoms): 11 to 18 s each on one H100.", "HSE06 search for a lower electronic state in our DFT code, 2 runs (107 atoms): 32 to 42 s each on one H100.", "r²SCAN+rVV10 search for a lower electronic state in our DFT code, 2 runs (107 atoms): 305 to 406 s each on 16 vCPUs (AMD EPYC 9755, Intel Xeon 6975P-C).", "screened hybrid single point in our DFT code (108 atoms): 20 s on one H200.", "screened hybrid single point with a search for a lower electronic state in our DFT code, 2 runs (107 atoms): 34 to 77 s each on one H100.", "rev-vdW-DF2 single point in our DFT code (108 atoms): 19 s on 16 vCPUs (AMD EPYC).", "rev-vdW-DF2 relaxation with a search for a lower electronic state in our DFT code, 2 runs (107 atoms): 77 to 234 s each on 16 vCPUs (AMD EPYC 9755, Intel Xeon 6975P-C).", "r²SCAN+rVV10 spin–orbit single point in our DFT code (108 atoms): 9 s on one H200.", "r²SCAN+rVV10 spin–orbit single point with a search for a lower electronic state in our DFT code, 2 runs (107 atoms): 28 to 31 s each on one H100."]}